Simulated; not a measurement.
{"formula": "NaFe(SeO3)2", "space_group": "Pnma", "property": "effective masses", "method": {"name": "r²SCAN+U without spin–orbit coupling or phonons, as the bare bands' conductivity masses, averaged over each edge's carriers at 300 K", "program": "The DFT code and BoltzTraP2 26.3.1"}, "notes": ["A carrier's mass is the harmonic mean over directions.", "The distance to the next band is the least at one k-point, among the states within 0.1 eV of the edge.", "The moments are held in their order, which a real crystal may have lost at 300 K. Another order, even of nearly the same energy, can halve or double a heavy mass.", "Values are capped at 50 mₑ. A heavier mass is only rough, and the interpolation's noise can make it far too light.", "These masses can depend strongly on the U, and with the same U two codes differed by a quarter in one of our tests. Real carriers in such a crystal may hop as small polarons, which are left out.", "Coordinates of k are in the reciprocal axes of the conventional cell.", "The remaining notes are on the crystal's structure and ground state.", "In our tests on oxides, the gap in r²SCAN with a U missed measured ones by 0.5 eV on average, and was about as often too wide as too narrow.", "r²SCAN+U can choose the wrong magnetic order, or give one to a crystal that really has none."], "caution": "Some of these results are doubtful; see the notes after them.", "structure": {"cell": {"a": 12.56, "b": 5.383, "c": 7.939}, "sites": [["Na", "4c", 0.1104, 0.25, 0.0129], ["Fe", "4c", 0.3994, 0.25, 0.201], ["Se", "4c", 0.2075, 0.25, 0.4927], ["Se", "4c", 0.4315, 0.25, 0.7883], ["O", "4c", 0.3386, 0.25, 0.4374], ["O", "4c", 0.4795, 0.25, 0.9878], ["O", "8d", -0.0005, 0.0086, 0.8002], ["O", "8d", 0.2111, 0.0022, 0.6268]], "relaxed_in": "r²SCAN+U (U = 2.5 eV on Fe)", "starting_structure": "a calculated one from the Materials Project"}, "values": {"electron_mass_mₑ": 7.8, "electron_masses_by_direction_mₑ": {"along b": 3.1, "along c": 16, "along a": "over 50"}, "electron_density_of_states_mass_mₑ": 16, "effective_density_of_conduction_states_at_300_K_per_cm3": 1.5e+21, "conduction_bottom_at": "zone-boundary point k = (0, 0, 0.5)", "distance_to_the_next_conduction_band_of_its_spin_eV": 0.0, "hole_mass_mₑ": 4.5, "hole_masses_by_direction_mₑ": {"along a": 2.1, "along b": 7.9, "along c": 13}, "hole_density_of_states_mass_mₑ": 7.2, "effective_density_of_valence_states_at_300_K_per_cm3": 4.9e+20, "valence_top_at": "near k = (0, 0.17, 0)", "distance_to_the_next_valence_band_of_its_spin_eV": 0.0}, "ground_state": {"method": "r²SCAN+U", "program": "dft", "energy_above_hull_meV_per_atom": 0, "magnetic_order": "antiferromagnetic"}, "notes_on_the_results": {"notes": ["Electrons, whose edge lies at the zone-boundary point k = (0, 0, 0.5): 3.14 mₑ along b, 15.6 along c and 1400 along a, with a harmonic mean of 7.83. Their density-of-states mass, with all bands and valleys, is 15.5 mₑ. At the edge's own wavevector, the next band of its spin lies 0.02 eV higher. Among the states within 0.1 eV of the edge, that vertical distance falls to zero."], "on_the_method": {"known_error": "We have no test on magnets or on bands as narrow as its electrons' and holes', whose masses depend strongly on the functional and the U, and whose real carriers often hop as small polarons."}}, "run_times": {"this_property": ["r²SCAN+U single point with band energies, 7 runs (40 atoms, 105 k-points, spin-polarised): from 42 s (bands at 1 k-point) to 4.8 min (bands at 320 k-points) on 16 vCPUs (AMD EPYC), summing to 19 min.", "BoltzTraP2, band interpolation and Boltzmann transport (40 atoms, 24 bands, 588 irreducible k-points): 27 s on 4 vCPUs (AMD EPYC).", "Together these used 5.1 vCPU-hours."]}}